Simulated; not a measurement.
{"formula": "Cs4CdGe2O7", "space_group": "P-1", "property": "orbital make-up of the electronic states", "method": {"name": "r²SCAN, with Löwdin's projections of the states", "program": "our DFT code", "known_error": "In our tests on 61 crystals, our DFT code and VASP agreed within 0.05 eV on a centre and 1 point on a share nine times in ten, but another choice of orbitals often changes a share by 10 to 60% of itself, and typically moves a centre by 0.1 eV, or by 0.3 for an early metal's d and 0.7 for a metal's p."}, "notes": ["Our DFT code projects the states on free atoms' orbitals, made orthogonal by Löwdin's method, and our own script averages over energy, so counts and shares are approximate.", "A shell's centre is the mean energy of the middle 80% of its filled states, over all its element's atoms, and its marks are the means around their 10% and 90% points. Its count includes its share of the bonds, so a formally empty shell has one too.", "What a shell has below the lowest energy that is counted, as in the 2s bands of N, O and F, is left out, so its count can be short.", "In our tests against measurement (in arXiv:1505.05245 and arXiv:2007.11150), r²SCAN put the d states of Zn and Cd 1.6 to 3.2 eV too high.", "Energies are from the valence-band top, and states are counted down to −12 eV, or −17 for Cs 5p, Cd 4d and Ge 4s. A shell may have gaps between its marks, so its centre is a mean and needn't be a level. Weight in a distant band can pull a mark far out, and the centre too.", "The shares of the highest filled and the lowest empty state are means over any states that are degenerate with them. Those within 0.3 eV can differ, since a flatter band nearby can outweigh that state.", "The empty d shell of Cs isn't projected on, so the other atoms' shares take in part of that weight.", "These states are calculated without spin–orbit coupling, which would split Cs 5p.", "The remaining notes are on the crystal's structure and ground state.", "The gap in r²SCAN is typically 20 to 30% too narrow, by our tests."], "caution": "Some of these results are doubtful; see the notes after them.", "structure": {"cell": {"a": 6.786, "b": 7.431, "c": 7.61, "alpha": 112.71, "beta": 101.18, "gamma": 105.66}, "sites": [["Cs", "2i", 0.1869, 0.4265, 0.776], ["Cs", "2i", 0.4163, 0.9503, 0.7135], ["Cd", "1a", 0, 0, 0], ["Ge", "2i", 0.2857, 0.4293, 0.2777], ["O", "1h", 0.5, 0.5, 0.5], ["O", "2i", 0.037, 0.2738, 0.2801], ["O", "2i", 0.2915, 0.6553, 0.2616], ["O", "2i", 0.3238, 0.239, 0.0711]], "relaxed_in": "r²SCAN", "starting_structure": "a calculated one from the Open Quantum Materials Database"}, "values": {"filled_shells": {"Cs 5p": {"electrons_per_atom": 5.9, "centre_eV": -7.21, "lower_mark_eV": -7.7, "upper_mark_eV": -6.6}, "Cd 4d": {"electrons_per_atom": 9.9, "centre_eV": -7.1, "lower_mark_eV": -7.5, "upper_mark_eV": -6.1}, "Ge 4s": {"electrons_per_atom": 0.6, "centre_eV": -6.58, "lower_mark_eV": -9.3, "upper_mark_eV": -4.7}, "Ge 4p": {"electrons_per_atom": 1.0, "centre_eV": -3.63, "lower_mark_eV": -7.2, "upper_mark_eV": -1.8}, "O 2p": {"electrons_per_atom": 5.2, "centre_eV": -1.81, "lower_mark_eV": -5.0, "upper_mark_eV": -0.5}}, "shares_within_0.3_eV_of_the_valence_band_top_percent": {"O 2p": 89, "Cd 4d": 8, "the rest": 3}, "shares_within_0.3_eV_of_the_conduction_band_bottom_percent": {"O 2p": 13, "Ge 4s": 2, "Cd 4d": 1, "the rest": 84}, "shares_of_the_highest_filled_state_percent": {"O 2p": 89, "Cd 4d": 8, "the rest": 3}, "shares_of_the_lowest_empty_state_percent": {"O 2p": 11, "Ge 4s": 2, "Cd 4d": 1, "the rest": 87}}, "ground_state": {"method": "r²SCAN", "program": "our DFT code", "energy_above_hull_meV_per_atom": 43, "magnetic_order": "none"}, "notes_on_the_results": {"notes": ["The highest energy at which Cs 5p holds most of the states is −6.64 eV, and the next band begins 1.15 eV above that.", "The rest of the states lies in shells that aren't named, such as most elements' outer s, or in no orbital, as between the atoms. At the conduction-band bottom it is so large that the named shells are a poor description. Most metals' empty p shells aren't projected on, so their neighbours' counts and shares take in part of that weight."]}, "run_times": {"this_property": ["Our DFT code, r²SCAN single point with density of states (14 atoms, 4×4×4 k-mesh, 9×9×9 k-mesh for the density of states): 61 s on 16 vCPUs (Intel Xeon)."]}}